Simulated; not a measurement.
{"series": "addition to dangling bonds, as the site changes (reaction: SiHCl(g) → SiHCl*; crystal: Si; face: (001)-2×1 with rebonded SB steps; cover of the other sites: none)", "what_changes": "the site", "about": "These values are gathered from the members' own records, and the series may have further members that aren't given here. A pair of members is compared in the methods that have both. The methods disagree on it if two put it in opposite orders, each by more than any stated margin, and it's otherwise too close to tell if one is within that margin. Signs are counted likewise. A percentage is null where the mean size is within the margin. Agreement between methods doesn't show that they're right.", "quantities": [{"quantity": "the largest rise on the whole way from the reactants to the products, any desorption included, in eV", "methods_and_checks": ["Plane-wave PAW DFT on slabs in the DFT code, with no zero-point terms. A learned potential proposed the structures, r²SCAN+rVV10 converged them, and any other method is a single point on those. This sort of step missed our check against measurements. Against the measured activation energy of acetylene's sticking on Si(001), with zero-point terms added and the lowest of our mechanisms, r²SCAN+rVV10 was 0.50 eV too low (311% of its size). On the same structures the error was 0.48 eV (302%) in HSE06-D3(BJ), 0.41 eV (255%) in rev-vdW-DF2, 0.01 eV (6%) in RPBE. An apparent activation energy of sticking is only a rough measure of the saddle's energy from the gas. RPBE has no dispersion term, so can put a state that dispersion binds, as it does a large adsorbed molecule, far too high. The methods' agreement is therefore also counted without it."], "members": [{"member": "at the two atoms of the upper terrace's last dimer (bare Si and bare Si)", "note": "No saddle was found. Its own record lists a doubt.", "r²SCAN+rVV10": 0.0}, {"member": "at two neighbouring rebonded atoms at a step's foot (bare Si and bare Si)", "note": "No saddle was found. Its own record lists a doubt.", "r²SCAN+rVV10": 0.0}]}, {"quantity": "the reaction energy, in eV", "methods_and_checks": ["Plane-wave PAW DFT on slabs in the DFT code, with no zero-point terms. A learned potential proposed the structures, r²SCAN+rVV10 converged them, and any other method is a single point on those. This sort of step missed our check against measurements. Against the measured activation energy of acetylene's sticking on Si(001), with zero-point terms added and the lowest of our mechanisms, r²SCAN+rVV10 was 0.50 eV too low (311% of its size). On the same structures the error was 0.48 eV (302%) in HSE06-D3(BJ), 0.41 eV (255%) in rev-vdW-DF2, 0.01 eV (6%) in RPBE. An apparent activation energy of sticking is only a rough measure of the saddle's energy from the gas. RPBE has no dispersion term, so can put a state that dispersion binds, as it does a large adsorbed molecule, far too high. The methods' agreement is therefore also counted without it."], "members": [{"member": "at the two atoms of the upper terrace's last dimer (bare Si and bare Si)", "note": "Its own record lists a doubt.", "r²SCAN+rVV10": -3.23, "HSE06-D3(BJ)": -3.23, "rev-vdW-DF2": -2.79, "RPBE": -2.49}, {"member": "at two neighbouring rebonded atoms at a step's foot (bare Si and bare Si)", "note": "Its own record lists a doubt.", "r²SCAN+rVV10": -3.65, "HSE06-D3(BJ)": -3.66, "rev-vdW-DF2": -3.17, "RPBE": -2.67}], "agreement": {"margin": 0.03, "all methods but RPBE": {"on_each_member's_sign": {"agree": 2, "disagree": 0}, "on_each_pair's_order": {"agree": 1, "disagree": 0}}, "all methods": {"on_each_member's_sign": {"agree": 2, "disagree": 0}, "on_each_pair's_order": {"agree": 1, "disagree": 0}}, "HSE06-D3(BJ) against r²SCAN+rVV10": {"on_each_member's_sign": {"agree": 2, "disagree": 0}, "on_each_pair's_order": {"agree": 1, "disagree": 0}, "mean_difference": -0.005, "mean_absolute_difference_as_percent_of_the_mean_size": 0.1, "mean_absolute_difference_in_changes_between_members_as_percent_of_their_mean_size": 2.4}, "rev-vdW-DF2 against r²SCAN+rVV10": {"on_each_member's_sign": {"agree": 2, "disagree": 0}, "on_each_pair's_order": {"agree": 1, "disagree": 0}, "mean_difference": 0.46, "mean_absolute_difference_as_percent_of_the_mean_size": 13.4, "mean_absolute_difference_in_changes_between_members_as_percent_of_their_mean_size": 9.5}, "RPBE against r²SCAN+rVV10": {"on_each_member's_sign": {"agree": 2, "disagree": 0}, "on_each_pair's_order": {"agree": 1, "disagree": 0}, "mean_difference": 0.86, "mean_absolute_difference_as_percent_of_the_mean_size": 25.0, "mean_absolute_difference_in_changes_between_members_as_percent_of_their_mean_size": 57.1}}}]}